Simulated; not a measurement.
{"formula": "BaCa2V2O8", "space_group": "R-3", "property": "Seebeck coefficient against doping and temperature", "of": {"carriers": "electrons"}, "method": {"name": "Boltzmann equation at a constant relaxation time, on HSE06's bands with spin–orbit coupling, as our own script fitted them to its levels and r²SCAN's", "program": "The DFT code and BoltzTraP2 26.3.1", "known_error": "In our only tests with gaps over 1 eV in r²SCAN, on three oxides and TiCoSb, whose gaps reach 2.2 eV, it fell short of all 14 measured coefficients, typically by a third."}, "notes": ["BoltzTraP2 interpolated the bands from 168 k-points that symmetry leaves distinct, and misses further points near the edges by about 2 meV.", "Each mass is that of one parabolic band with as many electrons and the same conductivity or Seebeck coefficient.", "The values without an axis are for grains of all orientations side by side.", "While one sign of carrier conducts, the coefficient depends on how the relaxation time changes with energy, and not on its length. The second set of values has scattering in proportion to the density of states, which in doped crystals missed measurements by more, nearly always falling short, and sometimes had the wrong sign.", "Doping only moves the Fermi level in the static crystal's bands, which is crude at 10²¹ per cm³. Phonon drag and polarons are left out, and whether the crystal can be so doped or so heated isn't calculated.", "The remaining notes are on the crystal's structure and ground state.", "In our tests on thirteen oxides of pentavalent V, the gap in r²SCAN was from 13% narrower than the measured one to 30% wider, and more often wider."], "caution": "Some of these results are doubtful; see the notes after them.", "values": {"net_doping_per_cm3": [1e+18, 1e+19, 1e+20, 1e+21], "seebeck_coefficient_microvolt_per_K": {"300 K": [-768, -569, -371, -174], "600 K": [-823, -624, -426, -227], "900 K": [-857, -658, -460, -262]}, "seebeck_coefficient_with_scattering_by_density_of_states_microvolt_per_K": {"300 K": [-727, -529, -332, -143], "600 K": [-798, -599, -401, -204], "900 K": [-836, -638, -440, -241]}, "seebeck_coefficient_by_axis_microvolt_per_K": {"a": {"300 K": [-772, -574, -376, -179], "600 K": [-825, -626, -428, -229], "900 K": [-858, -660, -461, -263]}, "c": {"300 K": [-759, -561, -363, -165], "600 K": [-818, -620, -421, -223], "900 K": [-854, -656, -458, -259]}}, "conductivity_over_relaxation_time_1e18_per_ohm_m_s": {"300 K": [0.0044, 0.044, 0.43, 3.9], "600 K": [0.0025, 0.025, 0.25, 2.3], "900 K": [0.0017, 0.017, 0.17, 1.6]}, "conductivity_over_relaxation_time_by_axis_1e18_per_ohm_m_s": {"a": {"300 K": [0.0043, 0.043, 0.43, 3.9], "600 K": [0.0026, 0.026, 0.26, 2.4], "900 K": [0.0017, 0.017, 0.17, 1.6]}, "c": {"300 K": [0.0045, 0.045, 0.44, 3.9], "600 K": [0.0025, 0.025, 0.24, 2.2], "900 K": [0.0016, 0.016, 0.16, 1.5]}}, "fermi_level_above_the_conduction_band_bottom_eV": {"300 K": [-0.18, -0.12, -0.06, 0.01], "600 K": [-0.41, -0.29, -0.17, -0.05], "900 K": [-0.67, -0.49, -0.31, -0.12]}, "conductivity_mass_in_electron_masses": {"300 K": [6.5, 6.5, 6.5, 7.3], "600 K": [11, 11, 11, 12], "900 K": [17, 17, 17, 18]}, "seebeck_mass_in_electron_masses": {"300 K": [8.4, 8.4, 8.3, 7.6], "600 K": [6.4, 6.4, 6.4, 6.0], "900 K": [5.6, 5.6, 5.5, 5.4]}, "highest_power_factor_over_relaxation_time_1e10_W_per_m_K2_s": {"300 K": 12, "600 K": 12, "900 K": 11}, "doping_at_that_power_factor_per_cm3": {"300 K": 8e+20, "600 K": 1e+21, "900 K": 1e+21}, "seebeck_coefficient_at_that_power_factor_microvolt_per_K": {"300 K": -190, "600 K": -227, "900 K": -262}, "gap_of_these_bands_eV": 5.38}, "structure": {"cell": {"a": 5.562, "c": 19.838}, "sites": [["Ba", "3a", 0, 0, 0], ["Ca", "6c", 0, 0, 0.199], ["V", "6c", 0, 0, 0.4115], ["O", "6c", 0, 0, 0.3264], ["O", "18f", 0.0096, 0.4191, 0.2269]], "relaxed_in": "r²SCAN", "starting_structure": "a calculated one from the Open Quantum Materials Database"}, "ground_state": {"method": "r²SCAN", "program": "dft", "energy_above_hull_meV_per_atom": 0, "magnetic_order": "none"}, "notes_on_the_results": {"notes": ["The electrons are so heavy that they may hop rather than move in bands, which the calculation assumes.", "The bands are r²SCAN's, corrected by a fit to HSE06's own levels at 36 k-points. Near the edges the fit misses a point that is left out of it by about 3 meV, on average.", "The bands have a gap of 5.38 eV, against a gap of 4.16 eV in r²SCAN with spin–orbit coupling.", "Within 0.3 eV of their bottom, the conduction bands have minima at the zone-boundary point k = (0.5, 0, 0.5) (3 valleys), at a point near k = (0.14, 0.45, 0.4) (6 valleys, 0.14 eV higher) and at Γ (one valley, shared by 2 bands, 0.23 eV higher). Here k is in the reciprocal axes of the conventional cell. Valleys with a barrier of under 15 meV between them count as one.", "The highest power factor is sought among the dopings of 10¹⁷ to 10²¹ per cm³ that give the coefficient the carriers' own sign, and leave the Fermi level within 0.5 eV of the gap. At 600 and 900 K it is still rising at one of those limits."]}, "run_times": {"this_property": ["r²SCAN+SOC single point with band energies, 6 runs (13 atoms, 4×4×4 k-mesh): from 6 s (bands at 5 k-points) to 36 s (bands at 43 k-points) on 16 vCPUs, summing to 1.7 min.", "Gaussian-process model of a hybrid's correction to the bands, 3 runs: 1 to 2 s each on 4 vCPUs (AMD EPYC), summing to 4 s.", "HSE06+SOC single point with band energies, 2 runs (13 atoms, 25 k-points, light settings): 65 s (bands at 18 k-points) and 2.7 min (bands at 13 k-points) on 16 vCPUs.", "BoltzTraP2, band interpolation and Boltzmann transport (13 atoms, 16 bands, 168 irreducible k-points): 7 s on 4 vCPUs (AMD EPYC).", "BoltzTraP2, band interpolation and search for valleys (13 atoms, 16 bands, 168 irreducible k-points): 3 s on 4 vCPUs (AMD EPYC).", "Together these used 89 vCPU-minutes."]}}